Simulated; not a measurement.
{"formula": "PdSe2", "space_group": "Pbca", "property": "an insulator's quasiparticle gap, with spin–orbit coupling", "method": {"name": "G₀W₀ with spin–orbit coupling, starting from the crystal as relaxed in r²SCAN", "program": "dft", "run_in": "G₀W₀ with spin–orbit coupling", "as_run": ["G₀W₀ from r²SCAN, by the DFT code, on the structure that r²SCAN relaxed in the DFT code, with the screening's full dependence on frequency and without phonons. Each band edge is then moved as spin–orbit coupling moves it in r²SCAN."], "by_quantity": ["band gap, least direct gap: G₀W₀ from r²SCAN, plus r²SCAN's shift by spin–orbit coupling"], "in_general": "One step of many-body perturbation theory corrects the band edges, usually r²SCAN's. With elements beyond Ni, each then moves as spin–orbit coupling moves it in r²SCAN. Excitons and phonons are left out. On 23 heavy-atom crystals it missed measured gaps by 0.2 eV on average and 0.9 at worst, mostly too wide. Beyond those, CsF's was 0.8 too narrow. Copper's filled d levels make gaps about 1 eV too narrow, probably partly because our basis is incomplete. The DFT code calculates the quasiparticle levels, and r²SCAN's with and without the coupling. Our own scripts extrapolate the first in plane waves and k-points, interpolate them onto the crystal's denser bands, and add the coupling's effect.", "caveats": ["No parameter was fitted to measurement, but r²SCAN is G₀W₀'s usual start here because it came nearest to measured gaps in tests, which may have included this crystal."]}, "notes": ["G₀W₀ from r²SCAN, by the DFT code, on the structure that r²SCAN relaxed in the DFT code, with the screening's full dependence on frequency and without phonons. Each band edge is then moved as spin–orbit coupling moves it in r²SCAN."], "caution": "Some of these results are doubtful; see the notes after them.", "values": {"band_gap_by_G₀W₀_plus_r²SCAN's_shift_by_spin–orbit_coupling_in_eV": 0.84, "least_direct_gap_by_G₀W₀_plus_r²SCAN's_shift_by_spin–orbit_coupling_in_eV": 1.38, "excess_of_the_least_direct_gap_over_the_band_gap_by_G₀W₀_plus_r²SCAN's_shift_by_spin–orbit_coupling_in_eV": 0.54}, "structure": {"cell": {"a": 5.763, "b": 5.905, "c": 8.142}, "sites": [["Pd", "4a", 0, 0, 0], ["Se", "8c", 0.1113, 0.119, 0.4111]], "relaxed_in": "r²SCAN", "starting_structure": "a measured one from the Crystallography Open Database"}, "notes_on_the_results": {"notes": ["Band gap in G₀W₀, with spin–orbit coupling: 0.84 eV, indirect, from Γ to a point near k = (0.35, 0.44, 0). The least direct gap is 1.38 eV, at a point near k = (0.29, 0, 0). Here k is in the reciprocal axes of the conventional cell. Without the coupling the band gap is 0.84 eV. The steps and the error that follow are of that gap.", "In r²SCAN, G₀W₀'s two edge states lie 0.36 eV apart. With bare exact exchange in place of r²SCAN's exchange and correlation they would lie 5.9 eV apart, so screening takes back 5.1 eV. The quasiparticles' weights Z are 0.73 at the top and 0.74 at the bottom.", "Convergence: 27 k-points, with the screening and the empty bands cut off at 100 eV, give an unconverged 0.83 eV. Extrapolating the mesh, from 8 and 27 points, changes that by −0.02 eV. Extrapolating the basis, by runs with harder PAW files and cutoffs of up to 260 eV on a coarser mesh, and by a remainder that is fitted to higher cutoffs in small cells, changes it by +0.03 eV. An edge lies between the mesh's points, where the correction is interpolated. The numerical error is about ±0.08 eV, mostly from the basis."], "on_the_method": {"caveats": ["An edge lies between the mesh's points, where the correction is interpolated. The numerical error is about ±0.08 eV, mostly from the basis."], "uncertainty_of_the_calculation": {"band gap": "0.08 eV"}}}, "run_times": {"this_calculation": ["G₀W₀@r²SCAN quasiparticle energies with their ground state, 4 runs (12 atoms): from 54 s (2 k-points, 729 bands, 100 eV screening cutoff) to 3.3 min (2 k-points, 1,433 bands, 165 eV screening cutoff) on 4 vCPUs, summing to 8.2 min.", "G₀W₀@r²SCAN quasiparticle energies with their ground state, 2 runs (12 atoms): 2.5 min (3×3×3 k-mesh, 729 bands, 100 eV screening cutoff) and 3.9 min (2 k-points, 2,738 bands, 260 eV screening cutoff) on 16 vCPUs (AMD EPYC).", "r²SCAN single point with band energies, 2 runs (12 atoms, 90 k-points): 12 s (bands at 8 k-points) and 12 s (bands at 3 k-points) on 4 vCPUs (AMD EPYC).", "r²SCAN+SOC single point with band energies (12 atoms, 72 k-points, with a search for the band edges over many further k-points): 8.7 min on 16 vCPUs (Intel Xeon).", "Together these used 4.6 vCPU-hours."]}}